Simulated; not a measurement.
{"formula": "Rb2RuCl4F2", "space_group": "C2/m", "property": "altermagnetism and spin splitting", "method": {"name": "r²SCAN+rVV10", "program": "dft", "known_error": "Its classing of a given order agreed with a second analysis for all 137 antiferromagnets in our tests, so it is as sure as the calculated order and structure."}, "notes": ["The remaining notes are on the crystal's structure and ground state.", "Without a U, the gap in r²SCAN+rVV10 of a compound with moments on an open d shell can be several times too narrow.", "r²SCAN+rVV10 can choose the wrong magnetic order, or give one to a crystal that really has none."], "caution": "The crystal's structure or ground state is in some doubt; see the notes after the results.", "values": {"is_altermagnet": false, "largest_spin_moment_within_a_sphere_μB": 1.14}, "structure": {"cell": {"a": 9.077, "b": 9.842, "c": 6.664, "beta": 132.64}, "sites": [["Rb", "4g", 0, 0.2161, 0], ["Ru", "2c", 0, 0, 0.5], ["Cl", "4h", 0, 0.239, 0.5], ["Cl", "4i", 0.2808, 0, 0.9714], ["F", "4i", 0.1638, 0, 0.419]], "relaxed_in": "r²SCAN+rVV10", "starting_structure": "a calculated one, made by putting other elements into a structure from the Materials Project or the Crystallography Open Database and relaxing it with the learned potential PET-OMat"}, "ground_state": {"method": "r²SCAN+rVV10", "program": "dft", "energy_above_hull_meV_per_atom": 8, "magnetic_order": "antiferromagnetic"}, "notes_on_the_results": {"notes": ["In the calculated order, spins are opposed in all of the Ru–Ru pairs at 6.66 Å and in all at 6.70 Å. The real crystal's pattern can be another.", "It isn't an altermagnet, since a translation takes one spin's atoms to the other's, which makes the two spins' bands the same at every k-point. None of the orders that were searched is one.", "The remaining notes are on the crystal's structure and ground state.", "The ground state leaves out spin–orbit coupling, which is strong on Ru, and can change or remove the moments, and with them the order and any gap."]}}